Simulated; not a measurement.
{"material": "amorphous Hf₈₅Al₁₅ oxynitride with 13% N", "nominal_atomic_percent": {"Al": 5.34, "Hf": 30.28, "N": 8.37, "O": 56.01}, "how_its_cells_were_made": "The learned potential PET-MAD-S 1.6 cooled 6 melts of about 102 atoms (starting temperature 4300 to 4500 K) at 95 to 300 K/ps, with its pressure corrected to DFT's, to 45% of their starting temperature, and then to 300 K in a few ps. VASP, in r²SCAN+rVV10 without spin, then relaxed each glass's atoms and volume at 0 K. Springs kept the hot anions from pairing. So fast a quench leaves more disorder than a real glass has, and the composition may really crystallise or unmix.", "cell": "Number 4 of 6. One cell's values scatter about the glass's.", "atoms_in_the_cell": {"Al": 6, "Hf": 30, "N": 8, "O": 57}, "structure": {"method": "A learned potential's quench, last relaxed in r²SCAN+rVV10 by our DFT code.", "cubic_cell_side_angstrom": 10.697, "positions_angstrom": {"Al": [[8.57, 8.26, 8.64], [10.62, 6.6, 9.17], [8.08, 9.19, 4.39], [8.92, 0.08, 6.78], [2.35, 4.21, 2.42], [2.8, 0.84, 6.93]], "Hf": [[4.51, 5.25, 10.47], [10.19, 4.48, 1.05], [7.67, 6.38, 1.42], [0.53, 9.88, 4.37], [7.36, 6.33, 4.63], [5.58, 3.32, 2.67], [2.89, 2.13, 0.02], [8.93, 1.57, 3.66], [7.46, 3.03, 10.19], [6.06, 0.33, 8.94], [2.31, 9.26, 1.57], [10.57, 6.73, 3.32], [1.32, 7.11, 6.19], [7.49, 5.62, 8.32], [0.29, 10.45, 8.83], [10.68, 1.46, 1.11], [3.83, 5.54, 5.56], [5.94, 0.87, 5.33], [6.01, 8.2, 10.11], [4.68, 6.38, 2.73], [3.04, 8.36, 8.62], [4.55, 3.01, 8.1], [9.64, 8.81, 1.1], [1.23, 3.12, 5.81], [2.68, 1.43, 3.36], [3.48, 8.55, 4.55], [6.89, 10.64, 1.61], [5.57, 8.29, 6.58], [10.49, 2.96, 8.82], [8.81, 3.82, 6.02]], "N": [[9.46, 2.57, 10.52], [9.7, 6.59, 1.45], [0.52, 8.7, 2.54], [9.3, 10.47, 4.96], [5.19, 7.06, 4.69], [6.57, 5.29, 2.98], [10.04, 1.24, 7.76], [3.59, 7.42, 6.7]], "O": [[2.4, 2.52, 7.43], [2.32, 0.6, 1.33], [2.65, 10.11, 3.54], [5.85, 4.65, 9.03], [10.55, 4.05, 7.02], [6.99, 1.91, 2.53], [6.83, 10.32, 3.75], [7.56, 8.65, 1.17], [8.15, 4.63, 0.61], [8.94, 0.09, 1.97], [2.19, 8.76, 10.4], [4.69, 4.1, 6.49], [8.47, 3.84, 8.38], [1.92, 5.09, 6.06], [1.96, 3.22, 3.92], [0.15, 4.99, 9.85], [1.29, 7.25, 8.24], [0.85, 5.18, 2.58], [10.51, 7.81, 5.09], [0.45, 0.88, 3.14], [9.65, 2.88, 2.34], [1.31, 3.18, 1.13], [8.4, 7.69, 3.39], [9.98, 8.12, 9.89], [10.57, 10.36, 0.11], [7.6, 6.82, 10.06], [4.82, 9.81, 5.46], [5.61, 6.74, 0.94], [4.57, 1.21, 6.9], [1.15, 1.61, 9.79], [6.73, 7.52, 8.02], [7.1, 0.07, 6.95], [7.39, 8.18, 5.64], [3.62, 2.75, 1.93], [5.38, 9.86, 0.4], [1.91, 1.06, 5.39], [4.28, 7.04, 9.54], [4.65, 1.75, 4.03], [7.53, 2.31, 5.18], [3.35, 3.85, 9.63], [6.42, 2.26, 8.47], [2.16, 10.27, 8.02], [4.23, 1.31, 9.53], [1.85, 9.07, 5.72], [4.9, 9.32, 8.41], [5.68, 3.69, 0.7], [3.32, 5.4, 1.4], [10.09, 2.61, 5.01], [3.79, 8.21, 2.46], [7.25, 5.23, 6.33], [7.47, 9.51, 9.35], [7.01, 1.12, 10.65], [4.03, 4.67, 3.67], [9.6, 9.39, 7.68], [9.27, 6.63, 8.01], [2.3, 6.85, 4.31], [9.2, 5.3, 4.61]]}}, "density": {"method": "The volume that VASP's r²SCAN+rVV10 gave after the learned potential's quench.", "known_error": "It was 4% from the measured density (root mean square) in 45 oxide glasses and dense films.", "g_per_cm3": 8.87}, "thermal_conductivity": {"method": "Calculated by the harmonic theory of Allen and Feldman, in r²SCAN+rVV10 without spin, by our plane-wave PAW DFT code. That relaxed the cell's atoms again at its volume, to 0.003 eV/Å, and found its force constants by perturbation theory, at 500 eV and Γ. They were interpolated to 4×4×4 wavevectors, with the long-ranged forces of the Born charges. A mode's diffusivity sums its couplings to the others by the heat flux, and we gave that sum's delta function a Gaussian's standard deviation of 1.2 meV, which is four spacings of the lower half of the modes. The modes have Bose–Einstein statistics, and the structure is frozen at every temperature. Anharmonicity, the long free paths of sound waves, any electrons' heat and a film's interfaces are left out.", "known_error": "It usually reads low, and it failed its check on films. For about 55 bulk oxide glasses at room temperature, it gave a median 0.8 of the measured value, and 0.65 to 1.1 for eight in ten. About a quarter of those were measured as diffusivities, which we multiplied by our own heat capacities. For 19 oxide and nitride films the median was 0.8 too, but that range was 0.5 to 1.6, and it predicted the changes between one laboratory's films no better than assuming none. In–Zn and In–Ga–Zn oxides read 0.45 to 0.75, and no oxide of Hf or Zr could be checked. Other temperatures are nearly unchecked, and the cold values can be much lower still, as Si₃N₄'s was at 100 K.", "at_300_k_w_per_m_k": 0.819, "along_x_y_and_z_at_300_k_w_per_m_k": [0.732, 0.854, 0.87], "by_temperature_w_per_m_k": {"100 K": 0.387, "150 K": 0.541, "200 K": 0.662, "250 K": 0.753, "300 K": 0.819, "400 K": 0.903, "500 K": 0.95, "600 K": 0.979}}, "dielectric_response": {"method": "Perturbation theory in r²SCAN+rVV10 by our DFT code, on a shifted 2×2×2 mesh, with the ions' part from the harmonic modes at Γ. One soft mode can dominate that part in a cell.", "known_error": "These weren't themselves checked against measurements. In 356 oxide cells both constants were a median 2% above those of a method in VASP, whose static constant erred by about 25% against measured oxides. That one was 1.6 to 1.8 times too high for five of nine films with much La or Zr, and only 0.4 to 0.6 of the four highest measured constants, those of Nb₂O₅, SrTa₂O₆, LaLuO₃ and a bismuth borate.", "electronic_dielectric_constant": 4.55, "static_dielectric_constant": 19.9, "mean_born_charges_e": {"Al": 3.06, "Hf": 4.86, "N": -2.94, "O": -2.47}}, "notes_on_the_results": {"remarks": ["1 of the 6 melts showed Bragg peaks at first, and ended amorphous only when cooled again, faster."]}, "run_times": ["r²SCAN+rVV10 relaxation, perturbation theory with a field and Allen–Feldman sums in our DFT code (101 atoms): 906 s on 16 vCPUs (AMD EPYC)."]}